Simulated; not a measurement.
{"film": "amorphous In–Ga oxide (In:Ga = 1:5)", "defect": "one added H", "method": "Plane-wave PAW DFT in VASP 6.6.1, with the potentials In_d, Ga_d_GW, Zn, O and H, at 450 eV, in a periodic amorphous cell of about 72 metal atoms, made self-consistent at the one k-point (¼, ¼, ¼). Each run begins with a rough one in PBEsol, which in a charged cell gives a BRMIX warning, as it starts from neutral atoms. Every run is a single point at a structure that r²SCAN relaxed in our DFT code, in a cell that a learned potential had quenched. A defect's structure is a minimum from a search about one site. It needn't be the lowest there, nor its charge the stable one. The cell has one defect for about 100 O, and a uniform background cancels any charge. Its O are matched to the perfect film's by the least movement, which also names any vacant site, and a distance from the defect is from the nearest of that site and its H. r²SCAN and LAK are meta-GGAs, and HSE06 is a screened hybrid. A quadrupole coupling, as NMR sees it, is C_Q = eQV_zz/h, where V_zz is the largest principal value in size of the electric field gradient at the nucleus, with the atoms at rest and no spin. η is that tensor's asymmetry, from 0 to 1, and near 1 the sign of C_Q means little. Q is 2.85783 for ²H, −25.58 for ¹⁷O, 772 for ¹¹⁵In, 107 for ⁷¹Ga and 122 for ⁶⁷Zn, in mb (Pyykkö, Mol. Phys. 116, 1328, 2018), the last good to 8%. The cores are frozen, so their polarisation is left out. The atoms described are any H, any hydroxyl's O, the nearest metal to any H on metal and, where electrons are trapped, the nearby metal or pair of metals whose spheres gain most s electrons in r²SCAN. Beside an H, those must also match the metals that hold the electrons in our DFT code. If that leaves no O or no metal, the most changed one is added, which is that within 4 Å whose 1s level the defect moves most, up or down. In, Ga and Zn count as bonded to O within 2.65, 2.35 and 2.5 Å, and to H within 2.45, 2.2 and 2.25, and H to O within 1.3.", "film's_making": "The film is modelled by 8 cubic, periodic and stoichiometric cells of 180 atoms, with no surface and no hydrogen of their own. A learned potential cooled each from a melt, at 10 K/ps from 1,900 to 700 K, at no pressure. r²SCAN relaxed the cells to zero pressure, though a cube keeps a shear stress of about 1 GPa, and aged them: it put a vacancy (neutral, and +2) or a proton at each O, or a hydride beside each metal atom, relaxed, undid that and relaxed again, and kept any form that was over 0.04 eV lower with no O–O or metal–metal bond. A wider search can still find lower ones. A sputtered or ALD film isn't made so, and its structure may differ.", "known_errors": "Against PySCF's r²SCAN with all electrons in 11 small molecules, the gradients at In, Ga and Zn were on average 10 to 12% too small with the usual potentials, and 2 to 4% with semicore ones, which free the next s and p shells. With either they were about 4% too small at O, and 3% too large at H. In four cells of amorphous InGaZnO₄, semicore potentials raised In's by 10%, Ga's by 9% and Zn's by 4%. No value here is corrected for that. In five defects' cells with the usual potentials, a cutoff of 600 eV or four k-points moved an element's in r²SCAN by under 1% on average. No larger cell was tried, and no second code has repeated a film.", "lab_check": "Against seven measured couplings of Zn, Ga and O in crystalline oxides and hydroxides, r²SCAN's median miss was 20%, which misses our bar of 15%, LAK's 20% and HSE06's 18%. r²SCAN's were 20 to 26% too small at three Ga, 43% at the one Zn, and up to 17% too large at three O. With semicore potentials, which we tried afterwards, its median miss was 18%. We found none at In or H, or in a film.", "series": "Quadrupole couplings: added H atoms in amorphous In–Ga oxide (In:Ga = 1:5)", "cell": {"name": "cell 5, site 128", "atoms_with_no_defect": "In12 Ga60 O108", "side_Å": 12.96, "film's_density_g/cm³": 5.5}, "charge": "+1", "hydrogen_is": "a hydroxyl", "atoms_within_4_Å_of_the_defect_or_described_below,_by_their_numbers_in_this_cell,_xyz_in_Å": "H 180: 0.00 0.00 0.00; O 152: -0.77 0.33 -0.50; O 175: 1.36 0.79 1.36; O 74: 2.10 -0.87 -0.56; Ga 27: -0.34 2.31 -0.54; Ga 37: -2.44 0.41 0.50; O 172: 1.11 2.03 -1.61; Ga 34: 2.82 0.86 0.06; In 3: 1.33 -0.91 2.50; O 176: -0.54 -1.74 2.36; O 179: -1.86 2.24 0.76; Ga 26: 1.58 -1.45 -2.18; O 91: -2.80 -1.44 0.32; O 128: -0.12 -2.07 -2.44; In 2: -1.80 -2.37 -1.23; O 126: 0.30 3.47 0.81; O 122: -0.69 -3.63 0.06; O 120: -2.43 -1.05 -2.75; Ga 66: -0.82 -0.84 -3.69; O 168: -3.66 0.95 -0.92; O 88: 1.33 -0.31 -3.65; O 169: -1.62 3.18 -1.71; Ga 21: -1.06 3.12 2.23; Ga 19: 0.73 1.88 -3.45", "about_this_form": ["The film doesn't go back once this defect is undone, so its changes include a lasting rearrangement."], "nuclei": [{"nucleus": "²H of atom 180", "is": "a hydroxyl's H", "neighbours_(and_how_many_O_each_metal_has)": "nearest O at 0.974 and 2.08 Å; its O has Ga at 1.94 Å (5 O), Ga at 2.02 Å (5 O)", "C_Q_MHz": {"r²SCAN": 0.273, "LAK": 0.273, "HSE06": 0.274}, "η": {"r²SCAN": 0.06, "LAK": 0.06, "HSE06": 0.06}}, {"nucleus": "¹⁷O of atom 152", "is": "a hydroxyl's O", "neighbours_(and_how_many_O_each_metal_has)": "Ga at 1.94 Å (5 O), Ga at 2.02 Å (5 O); H at 0.974 Å", "from_the_defect_Å": 0.97, "in_the_perfect_film": "Ga at 1.88 Å (5 O), Ga at 2.01 Å (5 O), In at 2.23 Å (5 O), In at 2.65 Å (6 O)", "moved_from_there_Å": 0.59, "in_the_perfect_film_in_r²SCAN": {"C_Q_MHz": 2.45, "η": 0.27}, "C_Q_MHz": {"r²SCAN": -5.86, "LAK": -6.06, "HSE06": -5.88}, "η": {"r²SCAN": 0.69, "LAK": 0.62, "HSE06": 0.7}}, {"nucleus": "⁷¹Ga of atom 34", "is": "the most changed metal within 4 Å", "neighbours": "O at 1.88, 1.91, 1.95, 1.98 and 2.03 Å; nearest metal In at 3.05 Å", "from_the_defect_Å": 2.95, "in_the_perfect_film": "O at 1.84, 1.85, 1.93, 1.96 and 2.27 Å; nearest metal Ga at 3.04 Å", "moved_from_there_Å": 0.24, "in_the_perfect_film_in_r²SCAN": {"C_Q_MHz": 17.4, "η": 1.0}, "C_Q_MHz": {"r²SCAN": -16.5, "LAK": -16.7, "HSE06": -17.0}, "η": {"r²SCAN": 0.8, "LAK": 0.8, "HSE06": 0.78}}], "other_atoms_within_4_Å": {"columns": "the atom (and its neighbours), its distance from the defect in Å, C_Q in MHz in the perfect film in r²SCAN, the same here in r²SCAN, LAK and HSE06, and η here in r²SCAN", "rows": ["O 175 (In2Ga, was In2Ga2) 2.08 1.62 -3.50 -3.35 -3.60 0.66", "O 74 (InGa2, was In2Ga2) 2.34 -2.89 4.21 3.89 4.40 0.44", "Ga 27 (5 O) 2.39 20.5 -21.0 -21.3 -21.7 0.76", "Ga 37 (5 O) 2.52 22.6 22.2 22.2 23.0 0.30", "O 172 (InGa2) 2.82 5.10 4.10 3.87 4.26 0.43", "In 3 (4 O, was 5 O) 2.97 316 351 346 368 0.35", "O 176 (InGa2) 2.98 5.92 4.72 4.36 4.90 0.30", "O 179 (Ga4) 3.01 -2.50 -2.87 -2.73 -2.98 0.94", "Ga 26 (4 O) 3.06 -17.6 -20.0 -19.9 -20.7 0.45", "O 91 (InGa2) 3.16 4.79 4.69 4.37 4.91 0.71", "O 128 (InGa2) 3.20 3.25 3.94 3.63 4.12 0.31", "In 2 (5 O, was 6 O) 3.22 395 317 313 332 0.25", "O 126 (Ga3) 3.58 4.12 4.38 4.14 4.53 0.54", "O 122 (In2Ga) 3.70 3.72 5.00 4.68 5.16 0.73", "O 120 (InGa2) 3.82 4.93 5.11 4.78 5.29 0.23", "Ga 66 (5 O) 3.87 5.2 10.0 10.1 10.2 0.85", "O 168 (Ga4) 3.89 -2.02 -2.24 -2.10 -2.36 0.52", "O 88 (Ga4, was Ga3) 3.89 3.97 2.93 2.76 3.05 0.33", "O 169 (Ga3, was Ga2) 3.96 -4.96 5.36 5.01 5.59 0.35", "Ga 21 (5 O) 3.98 -12.2 -16.2 -16.4 -16.7 0.39", "Ga 19 (5 O, was 4 O) 4.00 19.4 -20.4 -20.6 -21.2 0.69"]}, "run_times": ["r²SCAN ground state, with core levels and field gradients, in VASP, 2 runs (180 to 181 atoms): 736 to 738 s each on 16 vCPUs (AMD EPYC).", "LAK ground state, with core levels and field gradients, in VASP (181 atoms): 833 s on 16 vCPUs (Intel Xeon).", "HSE06 ground state, with core levels and field gradients, in VASP (181 atoms): 4,683 s on 16 vCPUs (AMD EPYC)."]}